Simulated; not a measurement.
{"formula": "MnSi2", "space_group": "P4/mmm", "property": "plasma frequency and Fermi velocity", "method": {"name": "r²SCAN", "program": "The DFT code and BoltzTraP2 26.3.1", "known_error": "In our tests on 28 metals, its plasma frequencies missed the measured ones by 13% in the median and were mostly too high, most of all in the magnets Fe and FeSn, at 1.7 and 2.6 times the measured."}, "notes": ["BoltzTraP2 interpolated the bands from 1620 irreducible k-points. The sums over the Fermi surface are at 300 K, without spin–orbit coupling. The plasma frequency is Drude's, unscreened. All electrons are taken to have one mean free path λ, which isn't calculated. Correlations that make electrons heavier are left out.", "These are the figures of the magnetic order that is given, and can change much with that order.", "The remaining notes are on the crystal's structure and ground state.", "r²SCAN can give a metal moments that are too large, or that the real one lacks, and can choose the wrong order."], "values": {"plasma_frequency_eV": 2.15, "rms_fermi_velocity_1e5_m_per_s": 2.62, "resistivity_times_mean_free_path_1e-16_ohm_m2": 36.0, "lowest_plasma_frequency_eV": 1.5, "highest_plasma_frequency_eV": 2.4, "resistivity_times_mean_free_path_along_best_axis_1e-16_ohm_m2": 27.1, "resistivity_times_mean_free_path_along_worst_axis_1e-16_ohm_m2": 104}, "structure": {"cell": {"a": 2.738, "c": 5.118}, "sites": [["Mn", "1a", 0, 0, 0], ["Si", "2h", 0.5, 0.5, 0.2701]], "relaxed_in": "r²SCAN", "starting_structure": "a calculated one from the Alexandria database"}, "ground_state": {"method": "r²SCAN", "program": "dft", "energy_above_hull_meV_per_atom": 44, "magnetic_order": "antiferromagnetic"}, "notes_on_the_results": {"notes": ["The plasma frequency is 2.40 eV in the ab plane and 1.50 along c, with a root mean square of 2.15. On their own k-mesh, these sums have 0.33 states per eV and atom at the Fermi level.", "The resistivity times λ is 27.1 × 10⁻¹⁶ Ω m² in the ab plane and 104 along c, with a harmonic mean of 36.0."]}, "run_times": {"this_property": ["r²SCAN single point with band energies (6 atoms, 1,176 k-points, bands at 110 k-points, spin-polarised): 13 s on 4 vCPUs (AMD EPYC).", "r²SCAN single point with band energies, 7 runs (6 atoms, 1,176 k-points, spin-polarised): from 9 s (bands at 320 k-points) to 17 s (bands at 810 k-points) on 16 vCPUs, summing to 81 s.", "BoltzTraP2, band interpolation and Boltzmann transport, 4 runs (6 atoms, 8 bands): from 4 s (110 irreducible k-points) to 22 s (1,620 irreducible k-points) on 4 vCPUs (AMD EPYC), summing to 38 s.", "Together these used 25 vCPU-minutes."]}}